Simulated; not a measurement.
{"title": "HF breaking the Si–O back bond of (*O)₄Si, on bare α-quartz SiO₂(0001), closed by siloxane bridges", "sort": "cleavage of a back bond", "process": "chemical etching, by neutral molecules or atoms in a vacuum, with no ions, light or solvent", "equation": "(*O)₄Si + HF(g) → (*O)₃SiF + *OH", "notation": "A star marks an atom that is bound to the rest of the solid, a dot a dangling bond, and (g) one molecule or atom in the gas.", "surface": "bare α-quartz SiO₂(0001), closed by siloxane bridges.", "molecules": ["HF, hydrogen fluoride"], "series": [{"series": "A molecule breaks one of a surface atom's bonds (the proton's relay: none; the surface: bare α-quartz SiO₂(0001), closed by siloxane bridges; the site: 1; the bond: to *O (a back bond); the atom's end groups: none; the atom's bonds to the solid: 4)", "what_changes": "the etchant", "here": "HF"}, {"series": "A molecule breaks one of a surface atom's bonds (the etchant: HF; the surface: bare α-quartz SiO₂(0001), closed by siloxane bridges; the site: 1; the bond: to *O (a back bond); the atom's end groups: none; the atom's bonds to the solid: 4)", "what_changes": "the proton's relay", "here": "none"}, {"series": "A molecule breaks one of a surface atom's bonds (the etchant: HF; the proton's relay: none; the surface: bare α-quartz SiO₂(0001), closed by siloxane bridges; the site: 1; the atom's end groups at first: none; the kind of bond: one to the solid; the earlier steps' gas: HF)", "what_changes": "the number of earlier steps on that atom", "here": "0, (*O)₄Si, bond to *O (a back bond)"}], "method": {"slab": "The slab was cut from the bulk crystal, with five planes of Si. Its lowest layers are held at the bulk's places, and their cut bonds are capped with OH. Its top was annealed with the learned potential PET-MAD-S 1.6, and r²SCAN+rVV10 then chose among several forms. For this record DFT relaxed all but the 56 held atoms of the slab's 126 (Si₃₅H₁₄O₇₇), in a periodic cell of 12.88 by 12.88 Å at 120° (1.44 nm²) that is 22.5 Å high.", "dft": "Plane-wave PAW DFT, with a cutoff of 570 eV (around which the plane waves fade out), the Γ point alone, Gaussian smearing of 0.01 eV and a dipole correction. Each gas is one molecule in a box, at the same cutoff. Structures were converged on r²SCAN+rVV10's own forces, to 0.03 eV/Å unless a doubt says otherwise, by our optimiser, in which a learned potential only chooses the next point. Each energy is then a single point with a search for lower electronic states, magnetic ones included. The values in HSE06-D3(BJ), rev-vdW-DF2, RPBE and ωB97M-V are such single points on r²SCAN+rVV10's structures, and not those methods' own minima or saddles. RPBE has no dispersion term, so can put a state that dispersion binds, as it does a large adsorbed molecule, far too high.", "search": "Paths were searched with the potential PET-MAD (PET-MAD-S 1.6, learned from r²SCAN without spin), with D3(BJ) added. From 4 choices of reacting atoms it relaxed 99 poses with the bonds half made, tried to climb from 6 of them to saddles, and drove the bonds from 26 other starts, and found 23 paths, repeats included. One of the lowest paths was then tried in DFT. Each saddle has a negative curvature in DFT, and was followed down on both sides. A lower path, or another reaction altogether, may exist. Any barrier between the gas and the path's start wasn't searched for in DFT. Beside those counts, a second search from 25 new starts, with another learned potential, offered DFT no further path. The lowest product was also sought by a second search, from new starts.", "clusters": "A value “on a cluster” is the slab's in ωB97M-V, plus the named method's less ωB97M-V's on H9FO7Si3, which is cut from each structure around the reacting atoms, with H on its 8 cut bonds. A gas is its own cluster. Those runs are the DFT code's, all-electron and scalar-relativistic, with the functionals in x2c-TZVPPall with added diffuse functions, and with no counterpoise correction. CCSD(T) is on restricted Hartree–Fock orbitals, with a frozen core and frozen natural orbitals, in x2c-TZVPPall, and MP2 adds the step to x2c-QZVPPall with diffuse functions, without extrapolating. Whatever the cluster leaves out, such as most of a molecule's binding by dispersion, stays the hybrid's. As a test of the cut, the change from r²SCAN+rVV10 to ωB97M-V in the barrier differs by 0.02 eV between cluster and slab, or 1% of that value. The lowest product has a cluster of its own, around its reacting atoms and any other changed bonds, which is cut from the surface before the step too. No test of that cut is given.", "zero_point_terms": "They are harmonic, from the vibrations of 9 atoms at and around the reacting bonds, with all the others held.", "warnings": "The optimiser's points go through the program's interface for dynamics, which can warn of a trajectory's energy whenever the search jumps to an unrelated structure. A real change of electronic state at a given structure shows against its single point, and is then listed as a doubt."}, "known_errors": ["Where 17 saddles from the same search were set against experiments, mostly for small molecules on silicon and metals, r²SCAN+rVV10's energy from the gas was off by 0.38 eV on average (70% of their mean size), and too low in 16. Against seven measured activation energies of eliminations from silanes, halodisilanes and germanes in the gas, r²SCAN+rVV10 with zero-point terms was off by 0.18 eV on average (8%), and missed our mark on the changes between like reactions (0.28 eV off, or about 100% of their mean size). On those molecules ωB97M-V (7%) and CCSD(T) (5%) met our marks. The highest step of one atom's removal didn't predict the measured activation energies of eight whole etches of Si and SiO₂, and missed our mark. Three of those, all by halogens or their atoms, had a stage for which no path to a stable product was found, and the other five were off by 0.8 eV on average (about 80%).", "In a random 44 steps with a whole barrier, a harder search from another seed moved that by a mean 0.04 eV (3%), and lowered no highest saddle by over 0.05 eV, but in two it found only a barrier 0.3 or 0.5 eV (5 or 48%) higher. Of eight with a partial or stray path, it lowered one by 1.05 eV (75% of those barriers' mean). Of 11 with no barrier, it gave a saddle in one. ", "Energies are electronic ones, extrapolated to no smearing, with no zero-point, thermal or entropy terms and no spin–orbit coupling. They hold for this slab and coverage, and the slab's size wasn't varied for this case."], "doubts": ["Some of these results are doubtful; see the notes after them."], "reacting_bonds": {"mechanism_searched": "The reacting Si atom gains F, and the O atom from which it parts gains H.", "site_and_mechanism": "directly", "bonds_to_form": ["Si64–F127", "O62–H128"], "bonds_to_break": ["F127–H128", "Si64–O62"]}, "outcome": "Two saddles were found on the path. Its path ends with the new F under its Si, pointing into the solid, and any barrier to the etchant's getting there wasn't calculated.", "values": [{"quantity": "barrier", "definition": "The energy of saddle 1 less that of the adsorbed complex. It's the path's largest rise from a minimum to a later saddle. The path itself starts 0.46 eV above the latter, and no barrier between those two was calculated.", "eV": {"r²SCAN+rVV10": 1.72, "CCSD(T) on a cluster": 1.92, "HSE06-D3(BJ)": 1.92, "rev-vdW-DF2": 1.78, "RPBE": 2.3, "ωB97M-V": 1.76}, "agreement": "The slab's 4 methods with dispersion span 0.20 eV, or 12% of r²SCAN+rVV10's value.", "zero_point_term_to_add_eV": {"r²SCAN+rVV10": 0.01}}, {"quantity": "saddle's energy from the gas", "definition": "The energy of saddle 1 less that of the reactants apart. It's negative where the saddle lies below the gas's level.", "eV": {"r²SCAN+rVV10": 1.46, "CCSD(T) on a cluster": 1.7, "HSE06-D3(BJ)": 1.69, "rev-vdW-DF2": 1.56, "RPBE": 2.26, "ωB97M-V": 1.53}, "agreement": "The slab's 4 methods with dispersion agree on the sign, and span 0.23 eV, or 16% of r²SCAN+rVV10's value. RPBE, without dispersion, has the same sign as r²SCAN+rVV10.", "zero_point_term_to_add_eV": {"r²SCAN+rVV10": 0.07}}, {"quantity": "reverse barrier", "definition": "The energy of saddle 1 less that of intermediate 1. It's the largest such rise on the way back from the path's end. Each method takes its own largest such value, among the sound states that it calculated, so in RPBE it's from the path's end to saddle 1.", "eV": {"r²SCAN+rVV10": 0.53, "CCSD(T) on a cluster": 0.56, "HSE06-D3(BJ)": 0.56, "rev-vdW-DF2": 0.52, "RPBE": 0.65, "ωB97M-V": 0.56}, "agreement": "The slab's 4 methods with dispersion span 0.04 eV, or 8% of r²SCAN+rVV10's value.", "zero_point_term_to_add_eV": {"r²SCAN+rVV10": -0.04}}, {"quantity": "adsorption energy", "definition": "The energy of the adsorbed complex less that of the reactants apart. It's negative where the gas binds, before it reacts. Only places near the reacting sites were searched.", "eV": {"r²SCAN+rVV10": -0.26, "CCSD(T) on a cluster": -0.22, "HSE06-D3(BJ)": -0.23, "rev-vdW-DF2": -0.22, "RPBE": -0.04, "ωB97M-V": -0.23}, "agreement": "The slab's 4 methods with dispersion agree on the sign, and span 0.04 eV, or 15% of r²SCAN+rVV10's value. RPBE, without dispersion, has the same sign as r²SCAN+rVV10.", "zero_point_term_to_add_eV": {"r²SCAN+rVV10": 0.06}}, {"quantity": "reaction energy", "definition": "The energy of the path's end less that of the reactants apart. It's negative where the step releases energy. The product is the minimum in which this path ends, and may not be the lowest.", "eV": {"r²SCAN+rVV10": 1.0, "CCSD(T) on a cluster": 1.17, "HSE06-D3(BJ)": 1.19, "rev-vdW-DF2": 1.1, "RPBE": 1.61, "ωB97M-V": 1.03}, "agreement": "The slab's 4 methods with dispersion agree on the sign, and span 0.19 eV, or 19% of r²SCAN+rVV10's value. RPBE, without dispersion, has the same sign as r²SCAN+rVV10.", "zero_point_term_to_add_eV": {"r²SCAN+rVV10": 0.1}}, {"quantity": "reaction energy to the lowest product found", "definition": "The same equation's energy, to the lowest product of a separate search over sites and conformers, which was built by rule and relaxed by DFT. No path to that product was calculated. This case's series take this value. Its route or site: directly. In it O62 is bonded to H128 and Si48; Si64 is bonded to F127, O83, O71 and O120; F127 is bonded to Si64; H128 is bonded to O62.", "eV": {"r²SCAN+rVV10": -1.11, "CCSD(T) on a cluster": -1.01, "HSE06-D3(BJ)": -0.99, "rev-vdW-DF2": -1.04, "RPBE": -0.86, "ωB97M-V": -1.06}, "agreement": "The slab's 4 methods with dispersion agree on the sign, and span 0.12 eV, or 11% of r²SCAN+rVV10's value. RPBE, without dispersion, has the same sign as r²SCAN+rVV10."}], "rate_constants": {"about": "log₁₀ of rates in s⁻¹ over one saddle at one site, by harmonic transition-state theory. Each takes its method's energies, and r²SCAN+rVV10's quantum vibrations of the atoms that the zero-point terms cover, with those under 50 cm⁻¹ raised to that. The spread is that of the methods with dispersion. It isn't the whole error, since tunnelling, other paths, anharmonic motion and the other atoms' entropy are left out. None is given where a barrier is too low for the theory, or from a molecule that the method binds by under 3kT. They haven't been checked against measurements, and aren't rates of growth or etching.", "tables": [{"of": "From the gas over saddle 1. It's for a free site and an ideal gas at 1 Torr, and holds while adsorbed molecules mostly desorb again. None is given where they would mostly fill the site.", "rates": [{"celsius": 25, "log10_per_second": {"r²SCAN+rVV10": -23.3, "CCSD(T) on a cluster": -27.3, "HSE06-D3(BJ)": -27.1, "rev-vdW-DF2": -25.0, "RPBE": -36.8, "ωB97M-V": -24.4}, "spread_in_decades": 4.0}, {"celsius": 250, "log10_per_second": {"r²SCAN+rVV10": -12.4, "CCSD(T) on a cluster": -14.6, "HSE06-D3(BJ)": -14.5, "rev-vdW-DF2": -13.3, "RPBE": -20.1, "ωB97M-V": -13.0}, "spread_in_decades": 2.2}, {"celsius": 600, "log10_per_second": {"r²SCAN+rVV10": -6.5, "CCSD(T) on a cluster": -7.9, "HSE06-D3(BJ)": -7.8, "rev-vdW-DF2": -7.1, "RPBE": -11.1, "ωB97M-V": -6.9}, "spread_in_decades": 1.4}]}, {"of": "From the adsorbed complex over saddle 1. The molecule can desorb instead, so this doesn't rank gases by how readily they react.", "rates": [{"celsius": 25, "log10_per_second": {"r²SCAN+rVV10": -18.0, "CCSD(T) on a cluster": -21.3, "HSE06-D3(BJ)": -21.3, "rev-vdW-DF2": -19.0, "RPBE": null, "ωB97M-V": -18.6}, "spread_in_decades": 3.3}, {"celsius": 250, "log10_per_second": {"r²SCAN+rVV10": -5.6, "CCSD(T) on a cluster": -7.5, "HSE06-D3(BJ)": -7.5, "rev-vdW-DF2": -6.1, "RPBE": null, "ωB97M-V": -5.9}, "spread_in_decades": 1.9}]}, {"of": "Backwards from intermediate 1 over saddle 1. In RPBE another of the path's rises is larger, so there the step can be slower than this.", "rates": [{"celsius": 25, "log10_per_second": {"r²SCAN+rVV10": 4.3, "CCSD(T) on a cluster": 3.7, "HSE06-D3(BJ)": 3.8, "rev-vdW-DF2": 4.5, "RPBE": 4.0, "ωB97M-V": 3.8}, "spread_in_decades": 0.8}, {"celsius": 250, "log10_per_second": {"r²SCAN+rVV10": 8.0, "CCSD(T) on a cluster": 7.7, "HSE06-D3(BJ)": 7.7, "rev-vdW-DF2": 8.1, "RPBE": 7.8, "ωB97M-V": 7.7}, "spread_in_decades": 0.4}, {"celsius": 600, "log10_per_second": {"r²SCAN+rVV10": 10.0, "CCSD(T) on a cluster": 9.8, "HSE06-D3(BJ)": 9.8, "rev-vdW-DF2": 10.1, "RPBE": 9.9, "ωB97M-V": 9.8}, "spread_in_decades": 0.3}]}]}, "states": {"about": "All of these are r²SCAN+rVV10's, unless a key names another method. An atom's number is its place in the cell, and a bonded neighbour is any atom within about 1.3 times the sum of the covalent radii, which at a saddle can be a mere contact. Energies count from the surface before the step, with any arriving gas far away. An imaginary wavenumber is from DFT's curvature along a direction that the optimiser's model gave, so its size is a lower limit. Stiff vibrations are the harmonic ones above 1300 cm⁻¹, of the atoms around the reacting bonds alone. A slab's gap and edges are those of the whole thin slab at its k-points, surface states and underside included, so they aren't the material's own. Where a molecule has no bound empty level, its LUMO is a state of its box. The dipole is the whole cell's, and is positive where its positive end is on top.", "in_order": [{"state": "the surface before the step", "is": "a minimum", "lengths_Å": {"Si64–O62": 1.62}, "bonded_neighbours_Å": {"O62": "Si48 1.62, Si64 1.62", "Si64": "O71 1.60, O120 1.61, O83 1.61, O62 1.62"}, "bader_charges_e": {"O62": -1.68, "Si64": 3.35}, "gap_eV": {"r²SCAN+rVV10": 6.53, "HSE06-D3(BJ)": 7.72}, "band_edges_from_the_vacuum_eV": {"r²SCAN+rVV10": {"highest_filled": -8.78, "lowest_empty": -2.26}, "HSE06-D3(BJ)": {"highest_filled": -9.71, "lowest_empty": -1.99}}, "dipole_e_Å": -0.36, "angles_deg": {"Si64–O62–Si48": 132}}, {"state": "the arriving gas", "is": "a molecule of HF", "lengths_Å": {"F127–H128": 0.92}, "stiff_vibrations_per_cm": [4095], "bonded_neighbours_Å": {"F127": "H128 0.92", "H128": "F127 0.92"}, "bader_charges_e": {"F127": -0.72, "H128": 0.72}, "homo_lumo_gap_eV": {"r²SCAN+rVV10": 9.73, "HSE06-D3(BJ)": 10.74}}, {"state": "the adsorbed complex", "is": "a minimum off the path, the lowest that was found with the gas whole, which may lie at another site", "energy_eV": -0.26, "lengths_Å": {"F127–H128": 0.93, "H128–O83": 1.87, "F127–O83": 2.79}, "stiff_vibrations_per_cm": [3883], "bonded_neighbours_Å": {"O83": "Si64 1.62, Si90 1.63", "F127": "H128 0.93", "H128": "F127 0.93"}, "bader_charges_e": {"O83": -1.67, "F127": -0.75, "H128": 0.73, "sum over the atoms from the gas": -0.02}, "gap_eV": {"r²SCAN+rVV10": 6.53, "HSE06-D3(BJ)": 7.72}, "dipole_e_Å": -0.69}, {"state": "the path's start", "is": "a minimum", "energy_eV": 0.21, "lengths_Å": {"Si64–F127": 2.79, "O62–H128": 2.58, "F127–H128": 0.95, "Si64–O62": 1.63}}, {"state": "saddle 1", "is": "a saddle", "energy_eV": 1.46, "lengths_Å": {"Si64–F127": 2.37, "O62–H128": 1.01, "F127–H128": 1.58, "Si64–O62": 1.78}, "angles_deg": {"H128–F127–Si64": 62, "O62–Si64–F127": 66, "F127–H128–O62": 125, "Si64–O62–H128": 95}, "imaginary_wavenumber_per_cm": 359, "stiff_vibrations_per_cm": [1458, 2960], "bonded_neighbours_Å": {"O62": "H128 1.01, Si48 1.71, Si64 1.78", "Si64": "O71 1.58, O83 1.59, O120 1.60, O62 1.78", "F127": "Si86 1.88", "H128": "O62 1.01"}, "bader_charges_e": {"O62": -1.55, "Si64": 3.33, "F127": -0.85, "H128": 0.67, "sum over the atoms from the gas": -0.19}, "gap_eV": {"r²SCAN+rVV10": 5.98, "HSE06-D3(BJ)": 7.18}, "dipole_e_Å": -0.56, "other_bonds_since_the_reactants": "Si86–F127 formed"}, {"state": "intermediate 1", "is": "a minimum", "energy_eV": 0.93, "lengths_Å": {"Si64–F127": 1.7, "O62–H128": 0.98, "F127–H128": 2.62, "Si64–O62": 1.93}, "stiff_vibrations_per_cm": [3471], "bonded_neighbours_Å": {"O62": "H128 0.98, Si48 1.67, Si64 1.93", "Si64": "O71 1.62, O83 1.64, O120 1.66, O62 1.93, F127 1.70", "F127": "Si64 1.70", "H128": "O62 0.98"}, "bader_charges_e": {"O62": -1.51, "Si64": 3.35, "F127": -0.88, "H128": 0.66, "sum over the atoms from the gas": -0.22}, "gap_eV": {"r²SCAN+rVV10": 6.07, "HSE06-D3(BJ)": 7.3}, "dipole_e_Å": -0.66}, {"state": "saddle 2", "is": "a saddle", "energy_eV": 1.03, "lengths_Å": {"Si64–F127": 1.64, "O62–H128": 0.97, "F127–H128": 2.69, "Si64–O62": 2.43}, "angles_deg": {"H128–F127–Si64": 83, "O62–Si64–F127": 69, "F127–H128–O62": 62, "Si64–O62–H128": 115}, "imaginary_wavenumber_per_cm": 95, "stiff_vibrations_per_cm": [3617], "bonded_neighbours_Å": {"O62": "H128 0.97, Si48 1.62", "Si64": "O71 1.61, O83 1.62, O120 1.63, F127 1.64", "F127": "Si64 1.64", "H128": "O62 0.97"}, "bader_charges_e": {"O62": -1.48, "Si64": 3.34, "F127": -0.89, "H128": 0.64, "sum over the atoms from the gas": -0.24}, "gap_eV": {"r²SCAN+rVV10": 6.27, "HSE06-D3(BJ)": 7.47}, "dipole_e_Å": -0.49}, {"state": "the path's end", "is": "a minimum", "energy_eV": 1.0, "lengths_Å": {"Si64–F127": 1.62, "O62–H128": 0.96, "F127–H128": 2.51, "Si64–O62": 2.89}, "stiff_vibrations_per_cm": [3714], "bonded_neighbours_Å": {"O62": "H128 0.96, Si48 1.61", "Si64": "O120 1.60, O71 1.61, O83 1.61, F127 1.62", "F127": "Si64 1.62", "H128": "O62 0.96"}, "bader_charges_e": {"O62": -1.47, "Si64": 3.35, "F127": -0.89, "H128": 0.63, "sum over the atoms from the gas": -0.26}, "gap_eV": {"r²SCAN+rVV10": 6.22, "HSE06-D3(BJ)": 7.42}, "dipole_e_Å": -0.37}]}, "structures": {"about": "Positions in Å of the reacting groups and the atoms that hold them, with the vacuum along +z. The minima and saddles are r²SCAN+rVV10's. The slab is periodic in its plane, so two bonded atoms may be printed a cell apart.", "the path's start": "Si48 -2.73 3.05 10.77; O62 -1.46 3.28 11.75; Si64 -1.36 3.44 13.37; O71 -0.35 4.63 13.76; O83 -2.80 3.67 14.03; Si86 -0.36 6.19 13.41; O120 -0.78 2.05 13.94; F127 -2.74 5.49 12.08; H128 -1.96 5.81 11.64", "saddle 1": "Si48 -2.84 3.03 10.71; O62 -1.48 3.45 11.66; Si64 -1.41 3.53 13.44; O71 -0.34 4.66 13.71; O83 -2.86 3.67 14.09; Si86 -0.65 6.20 13.17; O120 -0.92 2.05 13.78; F127 -2.22 5.51 12.41; H128 -1.47 4.45 11.51", "saddle 2": "Si48 -2.63 3.03 10.72; O62 -1.14 3.32 11.29; Si64 -1.49 3.87 13.64; O71 -0.25 4.80 14.07; O83 -2.84 3.59 14.50; Si86 -0.30 6.31 13.45; O120 -0.93 2.34 13.63; F127 -2.21 4.98 12.66; H128 -0.56 3.93 10.81", "the path's end": "Si48 -2.60 3.00 10.69; O62 -1.04 3.15 11.04; Si64 -1.43 3.87 13.81; O71 -0.24 4.85 14.27; O83 -2.83 3.61 14.56; Si86 -0.26 6.30 13.52; O120 -0.86 2.39 13.64; F127 -1.99 4.81 12.62; H128 -0.57 3.94 10.75"}, "notes_on_the_results": {"doubts": ["Its highest filled level lies at its back.", "The path's start lies 0.46 eV above the adsorbed complex. No path up to it was converged, so a higher saddle may lie there."]}, "run_times": ["search for the lowest product with the learned potential PET-MAD and D3(BJ) (128 atoms): 479 s on 16 vCPUs (AMD EPYC).", "search for the step's paths with the learned potential PET-MAD and D3(BJ) (128 atoms): 3,839 s on 16 vCPUs (AMD EPYC).", "starts for a second search with the learned potential PET-MAD and D3(BJ) (128 atoms): 239 s on 8 vCPUs (AMD EPYC).", "searches for saddles and their ends with a learned potential, and not DFT (128 atoms): 64 s on one shared H100.", "r²SCAN+rVV10 relaxation, with the learned potential PET-MAD choosing the steps, 8 runs (126 to 128 atoms): 48 to 140 s each on 16 vCPUs (AMD EPYC, Intel Xeon, Intel Xeon 6975P-C).", "r²SCAN+rVV10 single point, with a search for lower electronic states, 13 runs (126 to 128 atoms): 44 to 181 s each on 16 vCPUs (AMD EPYC, Intel Xeon).", "r²SCAN+rVV10 relaxation of a molecule in the DFT code, with the learned potential PET-MAD choosing the steps (2 atoms): 11 s on 8 vCPUs (AMD EPYC).", "r²SCAN+rVV10 single point of a molecule in the DFT code, with a search for lower electronic states (2 atoms): 17 s on 8 vCPUs (AMD EPYC).", "r²SCAN+rVV10 search for saddles and their ends in the DFT code, with the learned potential PET-MAD choosing the steps (128 atoms): 1,181 s on 16 vCPUs (Intel Xeon Platinum 8259CL).", "first guesses at the step's saddles with the learned potential PET-MAD and D3(BJ) (128 atoms): 408 s on 16 vCPUs (AMD EPYC).", "relaxations with a learned potential, and not DFT (128 atoms): 48 s on one shared H100.", "checks of the proposed structures with the learned potential PET-MAD and D3(BJ) (128 atoms): 17 s on 8 vCPUs (Intel Xeon).", "rev-vdW-DF2 single point, with a search for lower electronic states, 3 runs (126 to 128 atoms): 50 to 162 s each on 16 vCPUs (Intel Xeon).", "RPBE single point, with a search for lower electronic states, 3 runs (126 to 128 atoms): 23 to 39 s each on 16 vCPUs (AMD EPYC, Intel Xeon 6975P-C).", "HSE06-D3(BJ) single point, with a search for lower electronic states (128 atoms): 15 s on one H100.", "ωB97M-V single point, with a search for lower electronic states (128 atoms): 25 s on one H100.", "rev-vdW-DF2 single point of a molecule in the DFT code, with a search for lower electronic states (2 atoms): 9 s on 8 vCPUs (AMD EPYC).", "RPBE single point of a molecule in the DFT code, with a search for lower electronic states (2 atoms): 6 s on 8 vCPUs (AMD EPYC).", "HSE06-D3(BJ) single point of a molecule in the DFT code, with a search for lower electronic states (2 atoms): 12 s on 8 vCPUs (AMD EPYC).", "ωB97M-V single point of a molecule in the DFT code, with a search for lower electronic states (2 atoms): 30 s on 8 vCPUs (AMD EPYC).", "HSE06-D3(BJ) single point, with a search for lower electronic states, 2 runs (126 to 128 atoms): 123 to 135 s each on 16 vCPUs (AMD EPYC, AMD EPYC 9R45).", "ωB97M-V single point, with a search for lower electronic states, 2 runs (126 to 128 atoms): 355 to 1,263 s each on 16 vCPUs (AMD EPYC, Intel Xeon).", "rev-vdW-DF2 single points on 4 structures in the DFT code, with a search for lower electronic states (128 atoms): 357 s on 16 vCPUs (Intel Xeon).", "RPBE single points on 4 structures in the DFT code, with a search for lower electronic states (128 atoms): 193 s on 16 vCPUs (Intel Xeon).", "HSE06-D3(BJ) single points on 4 structures in the DFT code, with a search for lower electronic states (128 atoms): 1,802 s on 16 vCPUs (Intel Xeon).", "ωB97M-V single points on 4 structures in the DFT code, with a search for lower electronic states (128 atoms): 1,709 s on 16 vCPUs (AMD EPYC).", "r²SCAN+rVV10 force constants by finite differences in the DFT code, 6 runs (126 to 128 atoms): 552 to 731 s each on 16 vCPUs (AMD EPYC 9755, Intel Xeon 6975P-C).", "r²SCAN+rVV10 force constants by finite differences in the DFT code (2 atoms): 25 s on 8 vCPUs (AMD EPYC).", "single points of a molecule or a capped cluster in HSE06-D3(BJ), ωB97M-V, r²SCAN+rVV10, in a triple-zeta basis, in the DFT code, 9 runs (2 to 20 atoms): 3 to 69 s each on 8 vCPUs (AMD EPYC, AMD EPYC 9755, Intel Xeon).", "CCSD(T) of a molecule or a capped cluster in a triple-zeta basis, with MP2 in a quadruple-zeta one, in the DFT code, 6 runs (18 to 20 atoms): 46 to 846 s each on 32 vCPUs (AMD EPYC, AMD EPYC 9755, Intel Xeon).", "CCSD(T) of a molecule or a capped cluster in a triple-zeta basis, with MP2 in a quadruple-zeta one, in the DFT code (2 atoms): 4 s on 8 vCPUs (AMD EPYC).", "CCSD(T) of a molecule or a capped cluster in a triple-zeta basis, with MP2 in a quadruple-zeta one, in the DFT code, 2 runs (12 to 14 atoms): 27 to 33 s each on 16 vCPUs (AMD EPYC 9755)."]}